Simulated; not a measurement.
{"fragment": "SiHI2", "formula": "SiHI2", "covered_by": "Cl*, 6 in the cell, or 5.7 a nm²", "face": "δ-Ni₂Si(100)", "about": "Part of a network of reactions for the thermal atomic layer deposition of Ni2Si on itself. The slab was cut from the crystal at rev-vdW-DF2's lattice (a = 5.016, b = 3.715, c = 7.040 Å), and is 6.9 Å thick, with its lowest 44% of atoms held and Ni outermost. In rev-vdW-DF2 it had the lowest surface energy, by only 1 to 3%, of 57 endings of 9 low-index faces that aren't polar, each in its smallest cell, at chemical potentials midway between those of the film's equilibria with its two neighbouring solids. In rev-vdW-DF2's tests of this slab with Cl, CO and an adatom, a finer k-mesh than the energies' moved an energy of adsorption by up to 0.007 eV (0.5%), a wider cell (where the site was the same) by 0.009 eV (0.7%), and more held layers by 0.07 eV (5.0%), where the percentages are of those energies' mean size. The film is taken to be this form of the crystal, though it may grow in another, or be amorphous.", "method": "Plane-wave PAW DFT in our DFT code. rev-vdW-DF2 made the structures and vibrations, from starts that learned potentials proposed, and r²SCAN+rVV10, optB88-vdW and RPBE are single points on those structures. optB88-vdW is close kin to rev-vdW-DF2, so their agreement shows little. RPBE has no dispersion, so it binds large fragments too weakly, to the slab and to each other. A star marks what is adsorbed. Energies are electronic, with no zero-point energy unless they say so. PET-MAD ran with D3 dispersion. The slab is Ni48Si24, with its lowest 32 atoms held, in a cell of 1.05 nm² by 25 Å, with a dipole correction. Its k-mesh is 2×2 shifted for structures and 3×3 for energies, which are extrapolated from a Gaussian smearing of 0.2 eV. Each energy had a search for lower electronic states. rev-vdW-DF2's also tested for a magnet, and the other methods have spin only where it found one. In a bond or a structure the slab's atoms are marked (s) and the layer's (l), and z is from the slab's highest atom under the layer alone. Atoms count as bonded within 1.22 times the sum of their covalent radii plus 0.1 Å, and hollows of different stacking aren't told apart. Wavenumbers are with the slab held still, so by the reduced mass the stretch of a bond to one of its atoms is too low, by up to about half where that atom is much the lighter. The layer is held still too, so the stretch of a heavy atom's bond to one of its light atoms can be several times too low. The layer's copies are spectators, and whatever the equation names is added to them. Every structure has that same count, which stay whole on the slab but are arranged anew, and its energy is taken against the layer alone, as its own search arranged it, which needn't be the lowest way. What is added can squeeze the spectators into the rest of a small cell, which can cost more than on a wide face at this coverage. Only a metal atom that is added, bare or in a complex, may bond to spectators, and not if one of its ligands is their like. Any other bond to one counts as another species, and so as another step. Whether such a layer would form, or last at a process's temperature, isn't tested here.", "the_layer_alone_in_rev-vdW-DF2": {"copies_by_their_bonds": {"Cl to 2 Ni": 4, "Cl to 1 Ni and 1 Si": 2}}, "known_errors": ["Against 9 binding energies of H, O and small molecules on Ru, Rh and Ir, derived from measurements, the mean absolute error was 0.33 eV (29% of the mean size) in rev-vdW-DF2, 0.49 (43%) in r²SCAN+rVV10, 0.33 (29%) in optB88-vdW and 0.29 (25%) in RPBE. In rev-vdW-DF2, all of them were too strong. RPBE's error is mostly that of NH₃ and two alkanes, which it binds too weakly or not at all. In rev-vdW-DF2, 7 differences between them of over 0.2 eV (0.61 on average) were 25% off, and 100% had the right sign. So rev-vdW-DF2 missed our pass mark (0.2 eV and 25%, with differences under 50% off and 85% right in sign). Trends between faces are barely tested. No measured case had a halogen, a precursor or a large ligand, or was on Mo or a compound.", "That check is of clean faces. Among spectators only two values were checked, water's binding among O on Ru and CO's barrier to burning among O on Rh (with 0.44 of a layer, against the measured 0.5), and the mean absolute error was 0.18 eV (20% of the mean size) in rev-vdW-DF2, 0.33 (37%) in r²SCAN+rVV10, 0.18 (21%) in optB88-vdW and 0.27 (30%) in RPBE. These are too few for a pass.", "A lower arrangement may exist. A fragment that is no step's reactant has seldom had such a start.", "Of 161 random states and tops on covered faces, a search twice as long from another seed found one lower by over 0.1 eV for 29 (18%), by 1.12 eV at most, and only a higher one for 25. It found one for 1 of the 2 that had none.", "In 14 random cases with no spin in the narrower cells, VASP's r²SCAN+rVV10 gave the saddles' heights over their two ends within 0.008 eV of this program's on average (1.0% of their mean size), and 0.04 eV at worst."], "search": "The learned potential PET-MAD relaxed 64 starts, and then 32 changes to the lowest. Some were set aside, as it bonded to a spectator (10 starts); it broke up (6 starts); a spectator rose out of contact with the slab (4 starts). Another learned potential relaxed the lowest again. DFT relaxed 5 of the proposed structures.", "reaction": "2 HI(g) + SiH4(g) → SiHI2* + 2.5 H2(g)", "its_energy_eV": {"covered": {"rev-vdW-DF2": -3.16, "r²SCAN+rVV10": -3.46, "optB88-vdW": -3.09, "RPBE": -1.65, "range": "1.81 eV, 64% of their mean size (0.37 eV without RPBE)", "signs": "agree"}, "clean": {"rev-vdW-DF2": -3.98, "r²SCAN+rVV10": -4.37, "optB88-vdW": -3.83, "RPBE": -2.77}}, "rise_from_the_clean_face_eV": {"rev-vdW-DF2": 0.82, "r²SCAN+rVV10": 0.91, "optB88-vdW": 0.74, "RPBE": 1.12, "range": "0.38 eV, 42% of their mean size (0.17 eV without RPBE)", "signs": "agree"}, "in_rev-vdW-DF2": {"bonded": "I to 2 Ni; Si to 2 Ni; H to 1 Ni", "bonded_on_the_clean_face": "I to 1 Ni (×2); Si to 3 Ni", "bonds_to_the_slab_Å": {"I1–Ni(s)": [2.65, 2.68], "Si2–Ni(s)": [2.23, 2.3], "H3–Ni(s)": [1.62]}, "own_bonds_Å": {"I1–Si2": 2.65, "Si2–H3": 1.62, "Si2–I4": 2.45}, "bader_charge_e": 0.23, "bader_charges_e": {"I1": -0.19, "Si2": 1.31, "H3": -0.48, "I4": -0.41}, "work_function_eV": {"the_layer_alone": 5.86, "with_it": 5.23}, "wavenumbers_cm-1": "27 34 64 72 100 104 244 275 412 450 1153 1600", "to_the_nearest_spectators_Å": ["H3–Cl(l) 2.49", "Si2–Cl(l) 3.33", "I1–Cl(l) 3.59"], "structure_Å": "I1 0.00 0.00 1.87; Si2 -2.08 1.58 1.46; H3 -1.18 2.82 0.93; I4 -2.74 2.30 3.71; Ni(s) 0.75 0.18 -0.67; Ni(s) -0.93 -1.62 -0.05; Ni(s) -1.87 2.70 -0.54; Ni(s) -3.56 0.89 -0.05; Cl(l) 0.06 4.91 1.46; Cl(l) -4.82 -0.30 1.39; Cl(l) 2.77 2.23 1.43"}, "doubts": ["Some of these results are doubtful; see the notes after them."], "notes_on_the_results": {"doubts": ["In rev-vdW-DF2 1 of 6 starts of SiHI2* on the clean face didn't stay as they were. The lowest of those became SiHI* + I*, 0.05 eV below the given state, which may be short-lived."]}, "run_times": ["a search for a fragment's layers with the learned potential PET-MAD (86 atoms): 2,637 s on 16 vCPUs (AMD EPYC).", "anneals by molecular dynamics, and relaxations with a learned potential, and not DFT (78 atoms): 63 s on one shared H100.", "relaxations with a learned potential, and not DFT, 2 runs (78 to 82 atoms): 1 to 2 s each on one shared H100.", "rev-vdW-DF2 relaxation of a slab in our DFT code, 9 runs (78 to 82 atoms): 54 to 180 s each on 16 vCPUs (AMD EPYC, Intel Xeon).", "rev-vdW-DF2 single point on a slab in our DFT code, with a search for lower electronic states, 4 runs (78 to 82 atoms): 24 to 425 s each on 16 vCPUs (AMD EPYC, Intel Xeon).", "a search for a fragment's poses with the learned potential PET-MAD (76 atoms): 546 s on 16 vCPUs (AMD EPYC).", "a search for a fragment's poses among spectators with the learned potential PET-MAD (82 atoms): 333 s on 16 vCPUs (AMD EPYC).", "r²SCAN+rVV10 single point on a slab in our DFT code, with a search for lower electronic states, 2 runs (78 to 82 atoms): 133 to 141 s each on 16 vCPUs (AMD EPYC).", "optB88-vdW single point on a slab in our DFT code, with a search for lower electronic states, 2 runs (78 to 82 atoms): 57 to 68 s each on 16 vCPUs (AMD EPYC).", "RPBE single point on a slab in our DFT code, with a search for lower electronic states, 2 runs (78 to 82 atoms): 35 to 74 s each on 16 vCPUs (AMD EPYC, Intel Xeon).", "rev-vdW-DF2 force constants of an adsorbate by finite differences in our DFT code (82 atoms): 477 s on 16 vCPUs (AMD EPYC)."]}